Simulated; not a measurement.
{"formula": "BaCoGa4", "space_group": "Pmma", "property": "magnetic ground state among collinear orders", "method": {"name": "r²SCAN", "program": "dft", "known_error": "On metals of V to Ni other than oxides and halides in our tests, it told rightly whether a magnet has a net moment or is an antiferromagnet in 82 of 96, made strong magnets' net moments 14% too large on average, and gave moments to 13 of 22 that have no magnetic order. Its competing phases and elements may have used any of our builds. Put on one zero, their energies agreed within 0.13 meV per atom in nine of ten, but about one magnetic run in fifty ended in another state."}, "notes": ["The moments are spins alone, and a site's is that within a sphere whose radius is about 0.4 of its atom's shortest bond.", "r²SCAN puts the magnetic metals Cr, Fe and Co too low in energy beside many of their compounds, so one that has been made can seem unstable, most of all where that element is among its competing phases.", "Plain r²SCAN's moments in the antiferromagnetic metals that we tested were about right where the measured ones are large, but 1 to 2 μB too high where those are about 2 μB or less. Plain r²SCAN also gives moments, small or large, to many metals that have no magnetic order."], "caution": "Some of these results are doubtful; see the notes after them.", "structure": {"cell": {"a": 7.735, "b": 4.011, "c": 7.774}, "sites": [["Ba", "2e", 0.25, 0, 0.4026], ["Co", "2e", 0.25, 0, 0.8435], ["Ga", "2a", 0, 0, 0], ["Ga", "2f", 0.25, 0.5, 0.059], ["Ga", "4j", 0.0765, 0.5, 0.7486]], "relaxed_in": "r²SCAN", "starting_structure": "a calculated one from the Alexandria database"}, "values": {"magnetic_order": "antiferromagnetic", "kind_of_order_is_decided_in_this_method": false, "net_moment_μB_per_formula_unit": 0.0, "site_moments_μB": {"Co": [0.38, -0.38]}, "list_of_orders": [{"order": "the ground state's order (spins opposed in all of the Co–Co pairs at 6.63 Å)", "energy_meV_per_magnetic_atom": -2.1}, {"order": "no moments", "energy_meV_per_magnetic_atom": 0}]}, "ground_state": {"method": "r²SCAN", "program": "dft", "energy_above_hull_meV_per_atom": 81}, "notes_on_the_results": {"notes": ["By their coarse meshes of k-points, the list's energies can be several meV off.", "The magnetic order is undecided, since the lowest states are too close to rank with confidence. The values are for one of them. Spins are parallel out to 6.08 Å, and opposed in all of the Co–Co pairs at 6.59 Å and in all at 7.72 Å. The spins form (001) layers 2.4 to 5.3 Å apart, two up and two down. Only some starts reach its moments, and DFT often gives such a metal moments that the real one lacks, so this one's may not be real.", "This is the lowest state found from 13 collinear starts. The list's distances and energies, per Co, are from rougher runs with fewer k-points, on the structure relaxed from parallel spins. With the two compared states relaxed and with the full k-points, this state lies 1.6 meV per Co below the state without moments."]}}